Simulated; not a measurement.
{"formula": "Cs2NaGaP2", "space_group": "Ibam", "property": "Bader charges", "method": {"name": "r²SCAN+rVV10, with Bader's analysis of the density", "program": "our DFT code", "known_error": "In our tests on over 100 crystals, our DFT code's and VASP's mean charges of an element differed by 0.01 e in the median, and by about 0.3 e at most, in perchlorates, where our DFT code's match a calculation with all the electrons."}, "notes": ["A Bader charge is not an oxidation state: in a salt it's usually smaller, and in an alloy it also counts how the atoms share the space.", "Our own script averages the atoms' charges, and gives any maximum of the density on a bond between two like atoms of a non-metal or metalloid to those atoms.", "The remaining notes are on the crystal's structure and ground state.", "The gap in r²SCAN+rVV10 is typically 20 to 30% too narrow, by our tests."], "values": {"mean_charges_e": {"Cs": 0.69, "Na": 0.8, "Ga": 0.76, "P": -1.47}, "mean_basin_volumes_Å3": {"Cs": 37.8, "Na": 9.5, "Ga": 15.0, "P": 35.7}}, "structure": {"cell": {"a": 6.705, "b": 15.879, "c": 6.444}, "sites": [["Cs", "8j", 0.2311, 0.1744, 0], ["Na", "4a", 0, 0, 0.25], ["Ga", "4b", 0.5, 0, 0.25], ["P", "8j", 0.1978, 0.4186, 0]], "relaxed_in": "r²SCAN+rVV10", "starting_structure": "a calculated one from the Materials Project"}, "ground_state": {"method": "r²SCAN+rVV10", "program": "our DFT code", "energy_above_hull_meV_per_atom": 0, "magnetic_order": "none"}, "run_times": {"this_property": ["Our DFT code, r²SCAN+rVV10 single point with Bader charges (12 atoms, 120 k-points): 76 s on 4 vCPUs (Intel Xeon)."]}}